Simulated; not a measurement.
{"material": "PtIn₂ on InP(001)", "family": "metallic compounds on III–V and II–VI semiconductors", "design": {"semiconductor": "InP", "face": "(001)", "contact": "PtIn2"}, "name": "PtIn₂ on InP(001)", "semiconductor": "InP", "semiconductor_face": "(001)", "contact": "PtIn2", "contact_structure": "relaxed from COD 9009697", "contact_space_group": "Fm-3m", "spin": "none, so any magnetic order is left out", "terminating_element": null, "segregated_element": null, "method": "Periodic cells of alternating semiconductor and contact, each with two interfaces and its own orientation of the contact, which takes the strain. The learned potential PET-MAD chose each cell's endings and arrangement. Our DFT code then relaxed all but the semiconductor's middle in r²SCAN (with that build's own PAW datasets, at 570 eV). That build's own runs of the bulk crystals set its energies and levels against tables of the crystals' lattices, energies of formation and HSE06 band edges. Those tables and the comparison with measurements were made beforehand, with older builds of our DFT code. The potential searched the cell twice, on slabs with 6 and with 12 Å of the contact, and the first structure was kept unless the second was over 0.02 J/m² lower by that potential. A barrier joins r²SCAN's Fermi level to the bulk's HSE06 band edges through the electrostatic potential in that middle, with spin–orbit coupling in the valence edge. It and the interface energy are means of the cell's two interfaces. The interface energy is against the bulk semiconductor and the strained contact, whose strain energy is the learned potential's, at the chemical potentials given, which are in the middle of any range that is left free, and against the pure element for any added atoms. That with no reservoir has each cell at the potentials that favour it least, of those that the two crystals allow. A relaxation has settled once its forces are under 0.12 eV/Å and the next step promises under 0.03 eV, or once they are under 0.35 eV/Å and two steps have gained under 0.03 eV.", "check_against_measurements": {"summary": "This method failed its comparison with measurements on such contacts. Against 47 published barriers of cleanly laid contacts on III–V crystals, nearly all pure metals and two on an antimony-covered face, it was 0.30 eV off (root mean square), and 0.19 eV too low on average. The difference between two contacts on one crystal was 0.22 eV off, which is worse than the 0.17 eV of predicting none, though the difference between two semiconductors under one metal did beat that. These compounds, the ordered alloys and interface energies are unchecked. So these values are this method's, and aren't known to be a real contact's.", "properties": {}}, "notes": ["with one cell, the barrier is that of the arrangement found, and another search could give a different one", "every interface is clean and at 0 K; the search lets the outer 3 to 4 Å of each crystal mix, which for a reactive metal can take up most or all of the contact, as that may be only 11 Å thick", "the search is short and can miss the lowest arrangement, and the barriers have no image lowering or band bending", "the k-mesh is shifted to leave out the zone's centre, so states at a band's very edge aren't sampled; a negative barrier means that the Fermi level lies in the band, and its size is rough", "VASP supplied the band edges' small steps from the k-mesh to the true extrema, and the spin–orbit shift"], "electron_barrier_eV": 0.56, "hole_barrier_eV": 0.77, "hse06_band_gap_eV": 1.34, "interface_energy_J_per_m2": 0.89, "interface_energy_with_no_reservoir_J_per_m2": 1.06, "values_are": "means over the cells", "cells_without_a_result": 0, "barrier_standard_error_eV": 0.14, "barrier_standard_error_is": "from the 0.14 eV by which such a contact's cells usually scatter", "chemical_potentials_against_the_elements_eV": {"In": -0.38, "P": -0.38, "Pt": -1.07}, "cells": [{"contact_face": "(100)", "contact_strains_percent": [3.1, 3.1], "area_angstrom2": 87.1, "formula": "In80P41Pt17", "electron_barrier_eV": 0.56, "hole_barrier_eV": 0.77, "interface_energy_J_per_m2": 0.89, "rough_electron_barriers_at_the_semiconductors_upper_and_lower_faces_from_the_field_in_its_middle_eV": [0.45, 0.67], "k_mesh": [4, 4, 1], "largest_force_eV_per_angstrom": 0.035, "relaxation_settled": true, "thickest_mixed_layer_angstrom": 0.0, "contact_atoms": 57, "contact_atoms_over_3.6_angstrom_from_the_semiconductors": 40, "structure_from_the_learned_potential": {"lattice_angstrom": [[4.174, 8.349, 0.0], [-8.349, 4.174, 0.0], [-1.03, 5.247, 39.241]], "species": ["In", "In", "In", "In", "In", "In", "In", "In", "Pt", "Pt", "Pt", "Pt", "In", "In", "In", "In", "In", "In", "In", "In", "P", "P", "In", "In", "In", "In", "In", "P", "P", "P", "P", "P", "In", "In", "In", "In", "In", "P", "P", "P", "P", "P", "In", "In", "In", "In", "In", "P", "P", "P", "P", "P", "In", "In", "In", "In", "In", "P", "P", "P", "P", "P", "In", "In", "In", "In", "In", "P", "P", "P", "P", "P", "In", "In", "In", "In", "In", "P", "P", "P", "P", "P", "In", "In", "In", "In", "In", "P", "P", "P", "P", "P", "In", "In", "In", "In", "In", "P", "P", "P", "P", "Pt", "In", "In", "In", "In", "In", "In", "In", "In", "Pt", "Pt", "Pt", "Pt", "In", "In", "In", "In", "In", "In", "In", "In", "Pt", "Pt", "Pt", "Pt", "In", "In", "In", "In", "In", "In", "In", "In", "Pt", "Pt", "Pt", "Pt"], "cartesian_positions_angstrom": [[-3.163, 4.106, -16.386], [-1.016, 8.386, -16.393], [-4.258, 7.295, -16.365], [0.072, 5.192, -16.372], [2.124, 9.352, -16.256], [-2.14, 11.483, -16.251], [3.136, 6.284, -16.222], [1.029, 2.034, -16.217], [-2.09, 6.243, -14.999], [-0.004, 10.422, -14.755], [2.08, 4.157, -14.707], [4.165, 8.333, -14.548], [-3.956, 7.658, -13.371], [-0.227, 4.85, -13.366], [-1.045, 8.322, -13.347], [-3.154, 4.181, -13.337], [-2.044, 1.246, -13.11], [-2.153, 11.255, -13.11], [0.974, 2.109, -13.051], [-5.181, 10.389, -13.052], [-0.072, 6.68, -11.624], [-4.109, 5.836, -11.621], [-2.7, 2.019, -10.371], [-1.479, 10.502, -10.377], [-6.382, 6.17, -10.38], [2.193, 6.339, -10.377], [-2.09, 6.258, -10.132], [-6.262, 8.343, -8.967], [-2.066, 4.063, -8.856], [-2.106, 8.456, -8.859], [2.113, 8.369, -8.834], [-6.284, 4.147, -8.83], [-0.008, 8.324, -7.373], [-4.166, 4.198, -7.37], [-4.207, 8.386, -7.416], [-0.001, -0.002, -7.354], [0.033, 4.136, -7.414], [-4.174, 2.085, -5.907], [-4.172, 6.297, -5.916], [-4.187, 10.434, -5.891], [0.014, 2.085, -5.89], [-0.001, 6.225, -5.916], [2.087, 6.262, -4.428], [-2.087, 2.087, -4.428], [-2.087, 6.262, -4.428], [-2.087, 10.436, -4.428], [-6.262, 6.262, -4.428], [2.087, 8.349, -2.952], [-2.087, 4.174, -2.952], [-2.087, 8.349, -2.952], [-6.262, 4.174, -2.952], [2.087, 4.174, -2.952], [-4.174, 8.349, -1.476], [-0.0, 0.0, -1.476], [-0.0, 4.174, -1.476], [-0.0, 8.349, -1.476], [-4.174, 4.174, -1.476], [-4.174, 10.436, 0.0], [-0.0, 2.087, 0.0], [-0.0, 6.262, 0.0], [-4.174, 2.087, 0.0], [-4.174, 6.262, 0.0], [-2.087, 6.262, 1.476], [-2.087, 10.436, 1.476], [-6.262, 6.262, 1.476], [2.087, 6.262, 1.476], [-2.087, 2.087, 1.476], [-2.087, 8.349, 2.952], [-6.262, 4.174, 2.952], [2.087, 4.174, 2.952], [2.087, 8.349, 2.952], [-2.087, 4.174, 2.952], [-0.0, 4.174, 4.428], [-0.0, 8.349, 4.428], [-4.174, 4.174, 4.428], [-4.174, 8.349, 4.428], [0.0, 0.0, 4.428], [0.007, 6.268, 5.9], [-4.185, 2.08, 5.904], [-4.161, 6.267, 5.904], [-4.177, 10.429, 5.9], [0.0, 2.087, 5.918], [-6.242, 6.301, 7.386], [2.089, 6.263, 7.378], [-2.108, 2.047, 7.389], [-2.075, 6.261, 7.382], [-2.098, 10.438, 7.384], [-6.272, 4.19, 8.819], [-2.078, 4.159, 8.819], [2.039, 4.219, 8.89], [2.135, 8.303, 8.894], [-2.087, 8.347, 8.88], [-4.176, 4.179, 10.27], [-4.202, 8.469, 10.336], [0.024, 8.227, 10.341], [-0.059, 3.85, 10.366], [0.058, 0.332, 10.368], [-3.884, 2.057, 11.734], [-4.468, 6.297, 11.745], [-3.757, 10.608, 11.868], [-0.413, 6.084, 11.875], [0.002, 2.089, 12.348], [-1.553, 10.568, 13.497], [-2.615, 6.131, 13.498], [3.26, 8.125, 13.562], [0.919, 4.401, 13.568], [-2.248, 2.958, 13.561], [-6.104, 5.379, 13.561], [-4.429, 8.915, 13.783], [0.266, 7.789, 13.788], [-4.164, 4.178, 15.088], [-2.08, 8.348, 15.108], [0.003, 2.096, 15.159], [2.092, 6.262, 15.318], [-1.024, 10.449, 16.64], [-3.133, 6.258, 16.648], [-2.093, 3.131, 16.71], [-6.24, 5.238, 16.698], [3.172, 8.402, 16.745], [1.012, 4.134, 16.755], [-0.061, 7.299, 16.792], [-4.1, 9.41, 16.778], [-1.073, 5.199, 18.304], [-5.196, 7.316, 18.271], [1.04, 9.39, 18.274], [-3.085, 11.508, 18.279], [0.002, 7.306, 19.852], [-4.161, 9.413, 19.82], [-2.085, 3.114, 19.836], [-6.251, 5.243, 19.804], [-3.126, 6.288, 19.822], [1.051, 4.176, 19.839], [-1.029, 10.445, 19.8], [3.143, 8.352, 19.817], [-0.012, 2.111, 21.376], [-4.133, 4.194, 21.35], [2.063, 6.257, 21.363], [-2.058, 8.34, 21.376]]}, "structure_relaxed_in_r2scan": {"lattice_angstrom": [[4.174, 8.349, 0.0], [-8.349, 4.174, 0.0], [-1.016, 5.264, 39.236]], "species": ["In", "In", "In", "In", "In", "In", "In", "In", "Pt", "Pt", "Pt", "Pt", "In", "In", "In", "In", "In", "In", "In", "In", "P", "P", "In", "In", "In", "In", "In", "P", "P", "P", "P", "P", "In", "In", "In", "In", "In", "P", "P", "P", "P", "P", "In", "In", "In", "In", "In", "P", "P", "P", "P", "P", "In", "In", "In", "In", "In", "P", "P", "P", "P", "P", "In", "In", "In", "In", "In", "P", "P", "P", "P", "P", "In", "In", "In", "In", "In", "P", "P", "P", "P", "P", "In", "In", "In", "In", "In", "P", "P", "P", "P", "P", "In", "In", "In", "In", "In", "P", "P", "P", "P", "Pt", "In", "In", "In", "In", "In", "In", "In", "In", "Pt", "Pt", "Pt", "Pt", "In", "In", "In", "In", "In", "In", "In", "In", "Pt", "Pt", "Pt", "Pt", "In", "In", "In", "In", "In", "In", "In", "In", "Pt", "Pt", "Pt", "Pt"], "cartesian_positions_angstrom": [[-3.168, 4.105, -16.389], [-1.017, 8.389, -16.399], [-4.265, 7.299, -16.364], [0.077, 5.184, -16.37], [2.125, 9.355, -16.263], [-2.122, 11.458, -16.262], [3.136, 6.279, -16.235], [1.029, 2.049, -16.229], [-2.082, 6.252, -14.972], [0.01, 10.423, -14.75], [2.078, 4.165, -14.668], [4.174, 8.333, -14.588], [-3.96, 7.649, -13.373], [-0.205, 4.887, -13.361], [-1.039, 8.325, -13.351], [-3.124, 4.171, -13.341], [-2.085, 1.158, -13.124], [-2.092, 11.321, -13.136], [0.994, 2.089, -13.058], [-5.146, 10.407, -13.048], [-0.057, 6.707, -11.606], [-4.13, 5.815, -11.631], [-2.681, 2.024, -10.366], [-1.478, 10.497, -10.36], [-6.388, 6.17, -10.363], [2.214, 6.356, -10.368], [-2.099, 6.262, -10.142], [-6.265, 8.35, -8.97], [-2.059, 4.074, -8.86], [-2.127, 8.449, -8.858], [2.12, 8.382, -8.826], [-6.303, 4.141, -8.829], [-0.014, 8.322, -7.383], [-4.168, 4.199, -7.382], [-4.215, 8.381, -7.408], [-0.003, 0.002, -7.333], [0.035, 4.144, -7.41], [-4.176, 2.086, -5.911], [-4.175, 6.29, -5.916], [-4.188, 10.431, -5.886], [0.012, 2.095, -5.885], [-0.002, 6.233, -5.915], [2.087, 6.262, -4.428], [-2.087, 2.087, -4.428], [-2.087, 6.262, -4.428], [-2.087, 10.436, -4.428], [-6.262, 6.262, -4.428], [2.087, 8.349, -2.952], [-2.087, 4.174, -2.952], [-2.087, 8.349, -2.952], [-6.262, 4.174, -2.952], [2.087, 4.174, -2.952], [-4.174, 8.349, -1.476], [0.0, 0.0, -1.476], [0.0, 4.174, -1.476], [0.0, 8.349, -1.476], [-4.174, 4.174, -1.476], [-4.174, 10.436, 0.0], [0.0, 2.087, 0.0], [0.0, 6.262, 0.0], [-4.174, 2.087, 0.0], [-4.174, 6.262, 0.0], [-2.087, 6.262, 1.476], [-2.087, 10.436, 1.476], [-6.262, 6.262, 1.476], [2.087, 6.262, 1.476], [-2.087, 2.087, 1.476], [-2.087, 8.349, 2.952], [-6.262, 4.174, 2.952], [2.087, 4.174, 2.952], [2.087, 8.349, 2.952], [-2.087, 4.174, 2.952], [0.0, 4.174, 4.428], [0.0, 8.349, 4.428], [-4.174, 4.174, 4.428], [-4.174, 8.349, 4.428], [0.0, 0.0, 4.428], [0.001, 6.269, 5.901], [-4.186, 2.08, 5.907], [-4.164, 6.268, 5.906], [-4.177, 10.428, 5.899], [-0.0, 2.087, 5.924], [-6.239, 6.295, 7.391], [2.087, 6.26, 7.371], [-2.111, 2.051, 7.391], [-2.076, 6.265, 7.384], [-2.102, 10.431, 7.384], [-6.273, 4.183, 8.829], [-2.08, 4.163, 8.829], [2.041, 4.218, 8.892], [2.131, 8.3, 8.893], [-2.092, 8.348, 8.893], [-4.176, 4.172, 10.279], [-4.208, 8.439, 10.35], [0.026, 8.253, 10.344], [-0.053, 3.862, 10.374], [0.049, 0.311, 10.374], [-3.871, 2.067, 11.761], [-4.482, 6.27, 11.759], [-3.75, 10.583, 11.89], [-0.434, 6.108, 11.884], [0.002, 2.086, 12.33], [-1.551, 10.575, 13.508], [-2.627, 6.14, 13.506], [3.223, 8.145, 13.539], [0.938, 4.383, 13.545], [-2.221, 2.992, 13.579], [-6.132, 5.334, 13.576], [-4.428, 8.907, 13.808], [0.256, 7.78, 13.803], [-4.163, 4.176, 15.096], [-2.085, 8.353, 15.097], [0.002, 2.091, 15.129], [2.082, 6.259, 15.286], [-1.032, 10.447, 16.652], [-3.131, 6.24, 16.65], [-2.094, 3.124, 16.704], [-6.241, 5.236, 16.687], [3.172, 8.394, 16.722], [1.013, 4.136, 16.72], [-0.066, 7.308, 16.788], [-4.095, 9.425, 16.779], [-1.073, 5.191, 18.296], [-5.194, 7.331, 18.239], [1.035, 9.378, 18.264], [-3.082, 11.527, 18.278], [0.003, 7.297, 19.838], [-4.16, 9.428, 19.815], [-2.063, 3.09, 19.828], [-6.248, 5.256, 19.802], [-3.126, 6.315, 19.824], [1.062, 4.183, 19.827], [-1.025, 10.462, 19.797], [3.147, 8.356, 19.805], [0.003, 2.109, 21.377], [-4.118, 4.211, 21.33], [2.068, 6.272, 21.356], [-2.044, 8.372, 21.364]]}}], "notes_on_the_results": {"notes": ["the search could add or remove atoms at the chemical potentials given, as if from a reservoir, and the interface energy includes what that gained; had the two crystals been their only source, with pure elements left over, the same cells would give 1.06 J/m², or less if those elements reacted in turn"]}, "run_times": ["structure search with the learned potential PET-MAD (151 atoms): 780 s on 16 vCPUs (AMD EPYC).", "structure search with the learned potential PET-MAD (138 atoms): 1,534 s on 16 vCPUs (AMD EPYC).", "r²SCAN relaxation of a contact's cell in our DFT code (138 atoms): 127 s on 32 vCPUs (Intel Xeon).", "r²SCAN single point of a contact's cell in our DFT code (138 atoms): 85 s on 32 vCPUs (AMD EPYC).", "r²SCAN single point of the bulk semiconductor in our DFT code (2 atoms): 3 s on 16 vCPUs (AMD EPYC).", "r²SCAN single points of the bulk references in our DFT code, 4 runs (1 to 4 atoms): 6 to 20 s each on 8 vCPUs (AMD EPYC, Intel Xeon).", "r²SCAN single points of the bulk references in our DFT code (1 atoms): 4 s on 16 vCPUs (AMD EPYC)."]}